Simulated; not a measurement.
{"formula": "BaPrCuTe3", "space_group": "Cmcm", "property": "band gap", "method": {"name": "HSE06, without phonons or spin–orbit coupling, but for the values that name the coupling", "program": "our DFT code", "known_error": "In our tests on 80 compounds of Cu or Ag, HSE06 missed the measured gap by 0.35 eV on average, and was usually too narrow."}, "notes": ["Real 4f levels can lie within the gap, and absorb light below it.", "Coordinates of k are in the reciprocal axes of the conventional cell.", "The remaining notes are on the crystal's structure and ground state.", "Pr is calculated as trivalent, with its 4f electrons held in the core, so their moment and levels are left out. Its PAW file is pslibrary's, regenerated with an added f projector that was set by agreement with VASP.", "The ground state's values with spin–orbit coupling are our DFT code's without it, plus the changes that VASP finds in r²SCAN, since our DFT code can't add it with our PAW files that hold 4f electrons in the core."], "caution": "The crystal's structure or ground state is in some doubt; see the notes after the results.", "values": {"band_gap_eV": 1.13, "gap_type": "indirect", "valence_top_at": "Γ", "conduction_bottom_at": "zone-boundary point k = (0, 1, 0)", "least_direct_gap_eV": 1.42, "least_direct_gap_at": "zone-boundary point k = (0, 1, 0)", "band_gap_with_spin_orbit_eV": 0.92, "least_direct_gap_with_spin_orbit_eV": 1.28}, "structure": {"cell": {"a": 4.486, "b": 14.842, "c": 11.722}, "sites": [["Ba", "4c", 0, 0.2522, 0.25], ["Pr", "4a", 0, 0, 0], ["Cu", "4c", 0, 0.5332, 0.25], ["Te", "4c", 0, 0.9294, 0.25], ["Te", "8f", 0, 0.3589, 0.5695]], "relaxed_in": "r²SCAN+rVV10", "starting_structure": "a calculated one from the Materials Project"}, "ground_state": {"method": "r²SCAN+rVV10", "program": "our DFT code", "energy_above_hull_meV_per_atom": 0, "band_gap_eV": 0.73, "band_gap_with_spin_orbit_eV": 0.52, "magnetic_order_without_4f_moments": "none"}, "notes_on_the_results": {"notes": ["The gap with spin–orbit coupling is HSE06's, less the 0.21 eV that the coupling takes from the gap in VASP's r²SCAN on this structure. That is only an estimate, and may be too wide, since VASP's band edges weren't searched for. The least direct gap with it is estimated in the same way. The coupling can't be added in our DFT code, since our PAW files with 4f electrons in the core are only scalar-relativistic.", "The remaining notes are on the crystal's structure and ground state.", "The ground state's band edges weren't searched for again with spin–orbit coupling, so its gap with that may be too wide."]}, "run_times": {"this_property": ["Our DFT code, HSE06 single point with band energies (12 atoms, 48 k-points, bands at 1 k-point): 2.2 min on 32 vCPUs (Intel Xeon).", "Our DFT code, HSE06 single point (12 atoms, 48 k-points): 2.2 min on 32 vCPUs (Intel Xeon).", "Together these used 2.3 vCPU-hours."]}}